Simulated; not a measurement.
{"material": "amorphous SiO₂/largely crystalline HfO₂ with an oxide layer of 50% Sc and 50% Y", "family": "dipole layers between amorphous silica and largely crystalline hafnia", "design": {"dopant": "Y", "codopant": "Sc", "share": 50}, "added_cations_1e14_per_cm2": {"Sc": 3.63, "Y": 3.63}, "method": "Learned potentials made this structure. NEP89 quenched the two films, and PET-MAD relaxed them, and then, with every mass set to 25 u, melted the middle of the stack at 5000 K, held it at 3200 K for 4.5 ps, cooled it to 1400 K in 9 ps and then to 100 K, and relaxed it. r²SCAN at 500 eV (PAW, Γ point, dipole correction) then relaxed it for up to 12 steps, towards 0.12 eV/Å. Atoms tagged 0 stayed where the potentials put them, and those tagged 2 moved as one body. The undoped stacks' and crystalline oxides' values were calculated beforehand in the DFT code, with the same PAW files. A threshold shift is the vacuum step of a blank, which is the same stack with a layer of HfO₂, less this stack's.", "check_against_measurements": "This method missed its check: for six elements, differences between mean shifts were 0.32 V off, where 0.25 was allowed and predicting no change gives 0.44. That supports a large change's direction, and not its size. The other quantities are unchecked. Measured with Sc alone, in other stacks: −0.05 V for a whole film of its oxide, with fixed charge taken out (Adachi et al., ECS Transactions 11(4), 157, 2007). Measured with Y alone, in other stacks: −0.14 V for 0.1 nm of its oxide, and −0.22 V for 0.7 nm (Zheng et al., IEEE Transactions on Electron Devices, 2022).", "limits": "There is no silicon channel, gate metal or fixed charge, and the layer was put at the interface by hand. The potentials have no explicit long-range electrostatics. PET-MAD's energies favour large dipoles more than r²SCAN's do, so it probably exaggerates differences between layers. The slab's free faces can set its gap. The melt's height is fixed by an assumed volume for each oxide, which the added thickness mostly repeats.", "note": "This is one small glass. Its step scatters from glass to glass by 0.6 to 1.2 V, depending on the layer, so only the mean of many is a prediction. A state's shares are as the DFT code divides it among the atoms, and another division would give other shares.", "zero_of_the_shifts": "The blank only adds HfO₂ to HfO₂, which should shift nothing, yet its vacuum step lies 0.26 ± 0.05 V from that of the stack with no layer, for an unknown cause. So the zero of these shifts is unsure by about that much, and those from the blank were mostly more negative than the measured ones.", "threshold_shift_of_all_cells_V": {"mean": -0.287, "standard_error": 0.081, "cells": 128, "mean_from_the_stack_with_no_layer": -0.023}, "r2SCAN": {"vacuum_step_hafnia_less_silica_eV": -0.346, "slab_gap_eV": 4.062, "highest_filled_state_shares": {"O": 0.94, "Si": 0.0, "Hf": 0.05, "Sc": 0.0, "Y": 0.0}, "lowest_empty_state_shares": {"O": 0.28, "Si": 0.03, "Hf": 0.02, "Sc": 0.66, "Y": 0.01}, "threshold_shift_V": -1.276, "largest_force_left_eV_per_angstrom": 0.096, "dopants": {"Sc": {"effective_coordination_number": 3.96, "oxygen_bond_angstrom": 2.026, "share_of_its_oxygens_on_Si": 0.64, "share_of_its_oxygens_on_Hf": 0.43}, "Y": {"effective_coordination_number": 4.67, "oxygen_bond_angstrom": 2.243, "share_of_its_oxygens_on_Si": 0.22, "share_of_its_oxygens_on_Hf": 0.78}}, "Si_O_Si_bridges": 39, "oxygens_on_one_Si": 18, "O_O_bonds": 0}, "structure_from_the_learned_potentials": {"cell_angstrom": [10.5, 10.5, 29.0], "elements": "O Si O Si O O O Si Si Si Si O O O O O O O Si O O O O O O O O Si Si O O O Si Si Si Si O O O O O Si O Si Si O O Si O O O Si Si Si O O Si O O O O O O O O O O Si Si O O Si O O O O Hf O Hf O Hf O O O O O O O Hf O O O O Hf O Hf Hf Hf Hf Hf O O O O O O O O Hf Hf O O O O O O O O Hf Hf O O Hf O Hf O O Hf O Hf O Hf O O Hf O Hf O Hf Hf O Hf O O Sc O O O O Sc O Y Sc Y O O Y Sc O O O Y O O", "tags": "11100011011101111000110011011101001011001111000111100000000100000100000112211211111112122112122122112222121111211122211212222222211211212212112211111111111111111111", "positions_angstrom": [[5.93, 8.822, 14.93], [9.709, 3.426, 13.877], [6.322, 2.964, 9.47], [8.991, 2.382, 6.41], [5.299, 9.043, 7.309], [9.316, 6.219, 5.324], [1.364, 0.955, 12.92], [7.857, 0.308, 11.627], [4.609, 7.704, 7.892], [9.578, 5.198, 11.612], [1.975, 5.861, 11.044], [1.78, 9.915, 9.988], [9.418, 9.768, 7.671], [9.273, 0.248, 12.451], [6.95, 5.624, 9.801], [4.234, 6.826, 14.408], [2.047, 4.568, 9.955], [3.86, 3.095, 8.197], [1.38, 1.75, 6.769], [6.755, 5.609, 5.316], [8.604, 6.189, 12.364], [4.904, 7.797, 9.487], [10.026, 8.776, 5.323], [5.055, 3.831, 6.057], [4.493, 5.026, 9.479], [8.17, 1.3, 10.335], [8.08, 2.36, 7.764], [5.849, 4.39, 10.112], [6.796, 8.131, 16.155], [1.685, 7.306, 10.405], [10.437, 7.407, 7.522], [6.669, 0.96, 12.574], [5.292, 5.45, 5.99], [2.692, 6.386, 6.341], [2.558, 0.718, 9.445], [8.342, 5.941, 8.95], [3.275, 3.167, 12.75], [9.473, 5.356, 9.962], [0.071, 2.704, 6.682], [8.96, 0.892, 5.705], [8.658, 9.703, 18.621], [0.199, 10.327, 13.162], [8.39, 8.218, 15.848], [1.012, 8.738, 10.756], [9.948, 10.167, 6.173], [8.339, 5.241, 7.509], [8.464, 3.611, 5.491], [7.307, 1.722, 9.036], [7.299, 9.384, 11.115], [0.75, 9.005, 12.323], [3.26, 5.957, 11.945], [4.161, 2.634, 6.675], [5.199, 0.071, 7.824], [8.218, 5.172, 5.89], [0.951, 0.298, 6.171], [2.693, 2.35, 6.003], [10.4, 7.28, 5.891], [2.547, 5.174, 7.434], [3.906, 0.121, 8.802], [10.082, 8.67, 10.003], [8.208, 7.57, 8.79], [5.4, 6.366, 7.357], [3.919, 6.022, 5.307], [6.625, 0.3, 8.532], [1.715, 1.569, 8.332], [9.368, 3.665, 12.257], [4.995, 1.237, 6.698], [9.597, 8.398, 8.521], [3.162, 4.442, 8.762], [3.12, 7.67, 7.235], [1.366, 6.71, 5.489], [5.055, 8.064, 13.712], [10.423, 10.013, 14.74], [1.877, 9.79, 23.689], [1.878, 6.292, 23.693], [0.818, 3.296, 13.912], [4.106, 4.67, 19.648], [1.876, 2.79, 23.69], [6.712, 10.374, 18.388], [8.339, 6.497, 19.395], [6.337, 2.888, 18.342], [2.837, 3.14, 19.269], [5.457, 3.042, 20.103], [5.583, 6.191, 20.056], [10.484, 4.378, 17.693], [4.282, 4.542, 21.68], [6.102, 7.186, 12.761], [9.532, 4.548, 21.679], [3.028, 8.041, 23.265], [4.364, 9.225, 12.85], [0.113, 9.705, 20.175], [9.536, 8.04, 21.68], [1.309, 0.934, 18.902], [3.025, 1.04, 23.262], [6.803, 1.043, 21.876], [9.474, 4.853, 19.497], [0.442, 9.79, 22.16], [5.693, 6.292, 22.164], [4.734, 7.824, 19.268], [9.53, 8.036, 19.507], [9.529, 1.047, 21.677], [1.557, 4.542, 21.875], [9.569, 9.794, 23.628], [9.567, 2.794, 23.63], [5.197, 1.163, 18.032], [9.57, 6.292, 23.635], [5.6, 9.643, 19.959], [4.525, 1.467, 14.445], [1.263, 2.758, 18.118], [8.933, 3.31, 16.586], [6.807, 4.543, 21.874], [3.965, 6.955, 17.325], [10.396, 2.889, 19.966], [8.054, 4.001, 18.339], [4.279, 1.042, 21.679], [7.13, 6.292, 23.693], [4.32, 9.793, 23.637], [6.999, 2.823, 16.378], [4.4, 4.876, 13.151], [8.274, 1.042, 23.261], [2.112, 2.228, 16.501], [4.32, 6.289, 23.633], [8.279, 8.041, 23.264], [1.562, 8.041, 21.874], [3.025, 4.54, 23.264], [7.126, 2.794, 23.691], [6.81, 8.04, 21.875], [5.689, 2.793, 22.163], [7.128, 9.79, 23.69], [9.762, 0.929, 19.498], [9.812, 1.643, 17.394], [5.69, 9.791, 22.164], [3.118, 9.053, 18.981], [3.084, 6.359, 19.646], [0.44, 2.792, 22.16], [0.045, 8.372, 17.634], [8.277, 4.542, 23.263], [1.554, 1.041, 21.873], [9.48, 9.739, 16.476], [0.442, 6.293, 22.164], [7.539, 0.046, 16.438], [4.803, 5.606, 16.123], [4.284, 8.047, 21.682], [4.316, 2.791, 23.632], [7.538, 5.912, 14.084], [2.867, 1.635, 10.726], [3.561, 4.416, 15.082], [8.926, 2.216, 14.639], [7.687, 1.475, 19.173], [2.8, 2.604, 14.791], [6.638, 6.516, 15.947], [6.704, 1.314, 14.837], [1.548, 2.75, 11.998], [1.94, 7.413, 18.202], [9.116, 4.649, 14.85], [5.021, 4.401, 17.787], [4.362, 0.837, 12.426], [6.398, 7.718, 10.772], [5.674, 4.258, 11.683], [6.2, 8.458, 17.658], [6.063, 4.699, 14.325], [3.453, 0.722, 19.497], [0.368, 6.435, 19.832], [0.691, 5.327, 11.894]]}, "structure_after_r2SCAN": {"cell_angstrom": [10.5, 10.5, 29.0], "elements": "O Si O Si O O O Si Si Si Si O O O O O O O Si O O O O O O O O Si Si O O O Si Si Si Si O O O O O Si O Si Si O O Si O O O Si Si Si O O Si O O O O O O O O O O Si Si O O Si O O O O Hf O Hf O Hf O O O O O O O Hf O O O O Hf O Hf Hf Hf Hf Hf O O O O O O O O Hf Hf O O O O O O O O Hf Hf O O Hf O Hf O O Hf O Hf O Hf O O Hf O Hf O Hf Hf O Hf O O Sc O O O O Sc O Y Sc Y O O Y Sc O O O Y O O", "tags": "11100011011101111000110011011101001011001111000111100000000100000100000112211211111112122112122122112222121111211122211212222222211211212212112211111111111111111111", "positions_angstrom": [[5.915, 9.001, 14.786], [9.802, 3.527, 13.75], [6.307, 2.941, 9.454], [8.991, 2.382, 6.41], [5.299, 9.043, 7.309], [9.316, 6.219, 5.324], [1.326, 1.048, 12.73], [7.891, 0.318, 11.564], [4.609, 7.704, 7.892], [9.654, 5.304, 11.525], [2.034, 5.969, 10.984], [1.751, 10.0, 9.969], [9.418, 9.768, 7.671], [9.284, 0.195, 12.39], [6.964, 5.603, 9.778], [4.246, 6.964, 14.25], [2.05, 4.61, 9.958], [3.86, 3.095, 8.197], [1.38, 1.75, 6.769], [6.755, 5.609, 5.316], [8.59, 6.252, 12.205], [4.901, 7.791, 9.477], [10.026, 8.776, 5.323], [5.055, 3.831, 6.057], [4.506, 5.014, 9.459], [8.228, 1.316, 10.287], [8.08, 2.36, 7.764], [5.861, 4.379, 10.092], [6.829, 8.344, 15.994], [1.784, 7.391, 10.278], [10.437, 7.407, 7.522], [6.708, 1.007, 12.471], [5.292, 5.45, 5.99], [2.692, 6.386, 6.341], [2.579, 0.759, 9.437], [8.342, 5.941, 8.95], [3.301, 3.287, 12.656], [9.541, 5.39, 9.881], [0.071, 2.704, 6.682], [8.96, 0.892, 5.705], [8.708, 9.943, 18.445], [0.248, 10.375, 13.057], [8.415, 8.428, 15.654], [1.054, 8.773, 10.708], [9.948, 10.167, 6.173], [8.339, 5.241, 7.509], [8.464, 3.611, 5.491], [7.316, 1.719, 9.026], [7.334, 9.412, 11.018], [0.823, 9.022, 12.28], [3.348, 6.06, 11.83], [4.161, 2.634, 6.675], [5.199, 0.071, 7.824], [8.218, 5.172, 5.89], [0.951, 0.298, 6.171], [2.693, 2.35, 6.003], [10.4, 7.28, 5.891], [2.547, 5.174, 7.434], [3.906, 0.121, 8.802], [10.108, 8.652, 9.993], [8.208, 7.57, 8.79], [5.4, 6.366, 7.357], [3.919, 6.022, 5.307], [6.625, 0.3, 8.532], [1.715, 1.569, 8.332], [9.544, 3.747, 12.111], [4.995, 1.237, 6.698], [9.597, 8.398, 8.521], [3.162, 4.442, 8.762], [3.12, 7.67, 7.235], [1.366, 6.71, 5.489], [5.082, 8.199, 13.58], [10.56, 10.119, 14.643], [1.956, 10.064, 23.489], [1.957, 6.567, 23.493], [0.906, 3.394, 13.841], [4.177, 4.961, 19.47], [1.954, 3.064, 23.489], [6.771, 10.631, 18.195], [8.416, 6.723, 19.219], [6.421, 3.151, 18.17], [2.888, 3.456, 19.09], [5.513, 3.3, 19.911], [5.658, 6.47, 19.849], [10.568, 4.591, 17.473], [4.361, 4.817, 21.48], [6.171, 7.294, 12.698], [9.611, 4.822, 21.478], [3.107, 8.315, 23.065], [4.391, 9.305, 12.655], [0.181, 9.944, 19.968], [9.614, 8.314, 21.48], [1.387, 1.208, 18.79], [3.104, 1.315, 23.062], [6.882, 1.317, 21.676], [9.578, 5.107, 19.297], [0.521, 10.065, 21.96], [5.772, 6.566, 21.964], [4.788, 8.102, 19.095], [9.573, 8.279, 19.332], [9.608, 1.321, 21.477], [1.636, 4.817, 21.675], [9.647, 10.069, 23.428], [9.645, 3.069, 23.429], [5.287, 1.434, 17.817], [9.649, 6.566, 23.435], [5.664, 9.927, 19.768], [4.564, 1.599, 14.294], [1.353, 2.991, 17.954], [9.022, 3.504, 16.44], [6.886, 4.818, 21.674], [4.005, 7.2, 17.139], [10.463, 3.154, 19.762], [8.149, 4.238, 18.163], [4.357, 1.316, 21.479], [7.208, 6.566, 23.492], [4.398, 10.067, 23.437], [7.087, 3.054, 16.211], [4.434, 4.973, 13.081], [8.353, 1.317, 23.061], [2.31, 2.302, 16.448], [4.398, 6.564, 23.433], [8.357, 8.316, 23.064], [1.641, 8.316, 21.673], [3.104, 4.814, 23.063], [7.205, 3.068, 23.49], [6.888, 8.315, 21.675], [5.768, 3.068, 21.963], [7.207, 10.065, 23.49], [9.834, 1.169, 19.318], [9.894, 1.829, 17.2], [5.769, 10.065, 21.964], [3.204, 9.359, 18.757], [3.156, 6.658, 19.466], [0.518, 3.067, 21.96], [0.068, 8.592, 17.446], [8.355, 4.817, 23.063], [1.632, 1.316, 21.673], [9.516, 9.941, 16.323], [0.52, 6.567, 21.964], [7.572, 0.247, 16.244], [4.837, 5.82, 15.99], [4.363, 8.322, 21.482], [4.395, 3.066, 23.432], [7.588, 6.07, 13.986], [2.937, 1.724, 10.659], [3.613, 4.556, 14.978], [8.993, 2.334, 14.481], [7.762, 1.719, 18.97], [2.864, 2.731, 14.706], [6.667, 6.725, 15.806], [6.736, 1.547, 14.703], [1.592, 2.845, 11.904], [1.996, 7.734, 18.031], [9.192, 4.783, 14.66], [5.101, 4.656, 17.631], [4.425, 0.929, 12.309], [6.442, 7.744, 10.717], [5.72, 4.253, 11.66], [6.256, 8.695, 17.495], [6.107, 4.865, 14.237], [3.56, 1.009, 19.284], [0.443, 6.702, 19.626], [0.73, 5.575, 11.868]]}, "run_times": ["melt and quench of 2 cells with the learned potential PET-MAD, 64 runs (164 atoms): 2,066 to 5,312 s each on 4 vCPUs (AMD EPYC, Intel Xeon).", "r²SCAN relaxation, 128 runs (164 atoms): 88 to 698 s each on 16 vCPUs (AMD EPYC, Intel Xeon).", "HSE06 single point, 4 runs (164 atoms): 453 to 908 s each on 16 vCPUs (AMD EPYC, Intel Xeon)."]}